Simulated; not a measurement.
{"property": "capture of carriers at a defect's level", "host": "diamond", "formula": "C", "space_group": "Fd-3m", "defect": "S on a site of C", "symbol": "S_C", "level": "(0/-1)", "series": ["Capture at the levels of S_C in diamond", "Capture at the (0/-1) level of S_C in diamond, alone and with a neighbouring defect", "Capture at the (0/-1) level of defects on a site of C in diamond", "Capture at the (0/-1) level of S on a group-IV site, in several hosts"], "method": "Every value is calculated by DFT, and not measured, in our plane-wave PAW DFT code. Each is under its method's name: the screened hybrid HSE06; DD-r²SCAN, which is r²SCAN with a share of 1/ε∞ = 0.173 of unscreened exact exchange; the middle-range hybrid HISS; or plain r²SCAN, whose gap is too narrow. The cell has 216 sites, on r²SCAN's lattice, with a shifted 2×2×2 k-mesh and smooth cutoffs centred on 390 eV (HSE06, DD-r²SCAN, HISS and r²SCAN). Each charge's start came from a search of many sites, shapes and spins in r²SCAN and HSE06, on an earlier build. HSE06 relaxed those starts. To find two states that a downhill path joins, one charge's structure is then given the other charge and relaxed. Each method relaxed both states at those spins, and followed each along the line through the minima, with closed shells kept unpolarised. Lower electronic states were searched for at both minima's structures, and not at the other points. The points take a looser SCF tolerance than the default, which moved a test's energy by under 0.2 meV. Where the carrier leaves its orbital on the defect, the difference of the two curves is extended as a straight line. Levels have Kumagai and Oba's correction (Phys. Rev. B 89, 195205), and count from that method's own band edges. Cross-sections follow Alkauskas, Yan and Van de Walle (Phys. Rev. B 90, 075202), on each method's anharmonic curves. All take HSE06's electron–phonon coupling with the bands within 26 meV of the edge, uncorrected for the cell's charge, and a point charge's Sommerfeld factor at HSE06's harmonic mean mass. That analysis is by our own code. There is no spin–orbit coupling, dispersion term, vibrational entropy or narrowing of the gap by vibrations.", "lab_check": {"result": "This kind missed most of the marks that were set before it was compared with measurements. Only its levels passed. The figures are HSE06's, mostly for Si, Ge and GaN, and no gate oxide or silicon nitride was checked.", "levels": "Passed in HSE06 and DD-r²SCAN, and missed in the other two. 55 of 57 were found, and missed by 0.13 eV on average (10% of the gap), and by up to 0.67. DD-r²SCAN's missed by 0.13, HISS's by 0.18 and r²SCAN's by 0.28. Differences within a host missed by 0.14 eV, which is 90% of their mean size, though those over 0.2 eV had the right sign in 93% of pairs. The only three in oxides (Ga₂O₃ and ZnO) were all about 0.4 eV too shallow (34 to 71% of their depth). HSE06's gaps of GaN and AlN are 8% too narrow, and the other hybrids' 5 to 16% too wide. Oxides' gaps may be further off.", "relaxation_energies": "Missed. 20 were too large by 0.17 eV on average (53% of the measured mean), as an offset and not a factor, and the other hybrids' were larger still. In GaN about 0.07 eV of that comes from how the measured ones are defined. Changes within a host were good to 28%, and those over 0.1 eV had the right sign in 96% of pairs. Ten phonon energies were 37% too low, largely as they leave out the ions beyond the cell.", "light": "Missed. All 16 energies were too low, by 0.45 eV on average (17%; DD-r²SCAN's missed by 12% and HISS's by 11%) and by up to 1.3 in ZnO, though changes over 0.2 eV within a host all had the right sign. Ten widths in GaN were within 11% on average, but their order was unreliable.", "cross_sections": "Missed badly. 30 of 44 got a value. The 16 that release under three times their relaxation energy were off by a median factor of 10, and by up to 10⁵. The other 14 were off by a median factor of about 6,000, and by up to 10¹⁰ or more, nearly all too low, as were all 7 at attractive centres.", "barriers": "Missed. The cross-sections' own had a value for only 11, which missed by 0.02 eV on average, or as much as their size. Of the 16 classical barriers on the curves, 8 were under 0.1 eV, and the rest were 0.12 to 2.3 eV. So a high barrier or a small cross-section here doesn't show that the real capture is slow."}, "known_error": "A random sample, of 69 levels of 25 defects, was repeated in HSE06 in a cell about twice as large, at one k-point. In gaps over 2 eV the levels moved by 0.3% of the gap on average, the relaxation energies by 1.5% of their mean and the barriers by 5% of theirs. In narrower gaps those were 1.3%, 7% and 27%, the last mostly in a few cases. Cross-sections typically moved under twofold, but at worst by over 10⁵ (in Ge). By the later, fuller set of those repeats, about one in nine distances between the minima, and one in seven Huang–Rhys factors, moved by 10% or more. Searching 26 crossings in all coordinates changed their barriers by about 20% of their mean, and lowered 5 by over 0.1 eV. In a small cell, VASP's HSE06 repeated 172 sums of the two relaxation energies to 0.3% of their mean in the wider gaps, and to 0.5% in the narrower. In one more it ended in another electronic state, and was 55% higher. A barrier that rests on an extended curve is rough. Searching 61 defects again, with three times the random moves, found a lower state at 7 of their 183 stable charges (4%).", "definitions": "Q is the mass-weighted distance along the straight line from the higher charge's minimum (x = 0) to the lower's (x = 1). A charge's relaxation energy is its energy at the other's structure above its own minimum. Its phonon energy is from the cell's curvature along Q about that minimum, and its Huang–Rhys factor counts the phonons in its relaxation. A barrier on the curves is the least classical energy at which the two states meet, with the carrier at its band's edge. Tunnelling or a crossing off the line can make a real activation energy far lower, and a repulsive centre's field adds to it. Marcus's is (released − λ)²/4λ, for the mean relaxation energy λ, where the two are within twofold. A capture is inverted if it releases more than the final charge's relaxation energy. Light's energies are vertical ones, between the level and that band's edge. They're given where they lie in the gap and both charges keep the carrier on the defect, and don't show that it glows. A width is at half height, for a Gaussian. It takes one vibration along the line for all those in the cell, and so is narrower than they would give wherever soft and stiff ones both take part. A cross-section is for direct capture by many phonons alone, into one final structure, and is the coefficient over √(3kT/m), with the density-of-states mass. It leaves out capture through excited or hydrogen-like states, other vibrations, Auger capture and light, so a real one can be far larger. The carrier is taken to be in its band, though many oxides trap holes by themselves. A host's atom between the sites, with an empty site beside it, has sometimes just swung aside by about 1 Å, with its bonds whole. A small v is a vacancy.", "notes_with_values_in_HSE06_unless_they_name_another_method": ["Some of these results are doubtful; see the notes after them."], "band_gap_eV": {"HSE06": 5.29, "DD-r²SCAN": 5.59, "HISS": 6.02, "r²SCAN": 4.36}, "level_above_valence_band_eV": {"HSE06": 5.21, "DD-r²SCAN": 5.3, "HISS": 5.83, "r²SCAN": 4.43}, "distance_between_the_minima_u½Å": {"HSE06": 0.6, "DD-r²SCAN": 0.62, "HISS": 0.7, "r²SCAN": 0.55}, "longest_move_of_an_atom_Å": {"HSE06": 0.08, "DD-r²SCAN": 0.09, "HISS": 0.1, "r²SCAN": 0.07}, "states": [{"charge": 0, "net_spin_μB": 0, "structure_in_HSE06": "One S lies on a 4-fold site of C, with 4 C at 1.72 to 1.74 Å.", "relaxation_energy_eV": {"HSE06": 0.23, "DD-r²SCAN": 0.24, "HISS": 0.34, "r²SCAN": 0.19}, "phonon_energy_meV": {"HSE06": 73, "DD-r²SCAN": 73, "HISS": 78, "r²SCAN": 73}, "Huang_Rhys_factor": {"HSE06": 3.1, "DD-r²SCAN": 3.3, "HISS": 4.4, "r²SCAN": 2.6}}, {"charge": -1, "net_spin_μB": 1, "structure_in_HSE06": "One S lies 0.30 Å from a 4-fold site of C, with 4 C at 1.71 to 1.81 Å.", "relaxation_energy_eV": {"HSE06": 0.2, "DD-r²SCAN": 0.22, "HISS": 0.26, "r²SCAN": 0.16}, "phonon_energy_meV": {"HSE06": 69, "DD-r²SCAN": 70, "HISS": 66, "r²SCAN": 69}, "Huang_Rhys_factor": {"HSE06": 2.9, "DD-r²SCAN": 3.1, "HISS": 3.9, "r²SCAN": 2.3}}], "electron_capture": {"reaction": "S_C(0) + e⁻ → S_C(-1)", "centre": "neutral", "energy_released_eV": {"HSE06": 0.08, "DD-r²SCAN": 0.29, "HISS": 0.19, "r²SCAN": -0.07}, "barrier_rests_on_an_extended_curve_in": "DD-r²SCAN", "barrier_on_the_curves_eV": {"HSE06": 0.02, "DD-r²SCAN": 0.01, "HISS": 0.01, "r²SCAN": 0.09}, "Marcus's_barrier_eV": {"HSE06": 0.02, "DD-r²SCAN": 0.0, "HISS": 0.01, "r²SCAN": 0.09}, "emitted_light_eV": {"DD-r²SCAN": 0.07}, "absorbed_light_that_frees_the_carrier_eV": {"HSE06": 0.31, "DD-r²SCAN": 0.53, "HISS": 0.53, "r²SCAN": 0.12}, "direct_multiphonon_cross_section_at_300_K_cm²": {"HSE06": 1.8e-15, "DD-r²SCAN": 4.9e-15, "HISS": 4.4e-15}, "its_range_among_the_hybrids_in_decades": 0.4, "in_HSE06": {"coupling_eV_per_u½Å": 0.076, "coupling_taken_at": "S_C(-1)", "Sommerfeld_factor_at_300_K": 1.0, "coefficient_at_300_K_cm³_per_s": 3e-08, "cross_section_cm²": {"150 K": 2.7e-15, "450 K": 1.4e-15}, "its_activation_energy_near_300_K_eV": -0.02}}, "hole_capture": {"reaction": "S_C(-1) + h⁺ → S_C(0)", "centre": "attractive", "energy_released_eV": {"HSE06": 5.21, "DD-r²SCAN": 5.3, "HISS": 5.83, "r²SCAN": 4.43}, "barrier_on_the_curves_eV": {"HSE06": "over 2.5", "DD-r²SCAN": "over 2.5", "HISS": "over 2.5", "r²SCAN": "over 2.5"}, "Marcus's_barrier_eV": {"HSE06": "over 2.5", "DD-r²SCAN": "over 2.5", "HISS": "over 2.5", "r²SCAN": "over 2.5"}, "emitted_light_eV": {"HSE06": 4.99, "DD-r²SCAN": 5.05, "HISS": 5.49, "r²SCAN": 4.24}, "its_width_at_0_K_eV": {"HSE06": 0.31, "DD-r²SCAN": 0.32, "HISS": 0.39, "r²SCAN": 0.28}, "absorbed_light_that_frees_the_carrier_eV": {"DD-r²SCAN": 5.51}, "doubts_on_the_cross_section": "In HSE06 the capture releases over three times its relaxation energy, where one vibration gives far too little, and other routes usually take over. An attractive centre often captures much faster through its hydrogen-like states.", "direct_multiphonon_cross_section_at_300_K_cm²": {"HSE06": "under 1e-24", "DD-r²SCAN": "under 1e-24", "HISS": "under 1e-24", "r²SCAN": "under 1e-24"}, "in_HSE06": {"coupling_eV_per_u½Å": 0.032, "coupling_taken_at": "S_C(0)", "Sommerfeld_factor_at_300_K": 16.0}}, "agreement_between_methods": {"the_level_lies": {"in the gap's upper half": "HSE06, DD-r²SCAN and HISS", "outside the gap": "r²SCAN"}, "the_lower_barrier_on_the_curves_is": {"the electron's": "HSE06, DD-r²SCAN, HISS and r²SCAN"}, "the_electron's_capture_is": {"not inverted": "HSE06, HISS and r²SCAN", "inverted": "DD-r²SCAN"}, "the_hole's_capture_is": {"inverted": "HSE06, DD-r²SCAN, HISS and r²SCAN"}, "range_of_λ_among_the_hybrids_as_percent_of_its_mean": 35}, "atoms_in_HSE06": {"orbital_that_takes_the_carrier": "By Löwdin's projections at x = 0.5 and one k-point, which can make like atoms differ, it has 28% on S1 (mostly p), 12% on C3 (mostly p) and 12% on C4 (mostly p), and 8% on the half of the atoms that is furthest from the defect.", "bonds_and_near_distances_that_change_most_Å_from_0_to_-1": ["C3–S1 1.742 → 1.814", "C4–S1 1.742 → 1.814", "C5–C3 1.546 → 1.526", "C7–C3 1.546 → 1.526", "C8–C4 1.546 → 1.526", "C6–C4 1.546 → 1.526"], "columns": "atom | place at x = 0, in Å from the defect's middle | move to x = 1, in Å | moments at x = 0 and 1, in μB", "nearest_atoms": ["S1 | 0.00 0.00 0.00 | 0.00 0.08 0.00 | 0.00 0.28", "C1 | -1.11 0.69 -1.11 | -0.01 0.03 -0.01 | 0.00 0.03", "C2 | 1.11 0.69 1.11 | 0.01 0.03 0.01 | 0.00 0.03", "C3 | 0.95 -1.11 -0.95 | -0.01 -0.04 0.01 | 0.00 0.09", "C4 | -0.95 -1.11 0.95 | 0.01 -0.04 -0.01 | 0.00 0.09", "C5 | 1.79 -1.98 0.01 | 0.00 -0.01 0.00 | 0.00 0.01", "C6 | 0.01 -1.98 1.79 | 0.00 -0.01 0.00 | 0.00 0.01", "C7 | -0.01 -1.98 -1.79 | 0.00 -0.01 0.00 | 0.00 0.01", "C8 | -1.79 -1.98 -0.01 | 0.00 -0.01 0.00 | 0.00 0.01"]}, "curves_in_HSE06": {"columns": "x | Q in u½Å | the cell's energy in eV above its own minimum, of S_C(0) | of S_C(-1). Brackets mark a point that the curve leaves out, as one charge's electrons are changing their state there or before it, and a dash one that wasn't obtained.", "points": ["-3.57 | -2.14 | 2.569 | –", "-2.54 | -1.52 | 1.377 | (2.008)", "-1.63 | -0.98 | 0.590 | (1.228)", "-0.78 | -0.47 | 0.139 | (0.602)", "0.00 | 0.00 | 0.000 | 0.199", "0.25 | 0.15 | 0.014 | 0.114", "0.50 | 0.30 | 0.057 | 0.051", "0.75 | 0.45 | 0.128 | 0.013", "1.00 | 0.60 | 0.227 | 0.000", "1.82 | 1.09 | 0.741 | 0.143", "2.69 | 1.61 | 1.571 | 0.597", "3.60 | 2.16 | 2.717 | 1.389", "4.59 | 2.75 | 4.238 | 2.582"]}, "host_crystal": {"primitive_cell_Å": ["0.0000 1.7799 -1.7799", "-1.7799 -1.7799 0.0000", "0.0000 1.7799 1.7799"], "supercell_matrix": [[-3, 0, 3], [-3, 0, -3], [-3, -6, -3]], "nearest_image_Å": 10.7, "means_over_directions_in_r²SCAN": {"optical_permittivity": 5.78, "static_permittivity": 5.78}, "masses_of_one_band_and_valley_in_HSE06": {"electron": {"density_of_states": 0.48, "harmonic_mean": 0.37}, "hole": {"density_of_states": 0.61, "harmonic_mean": 0.33}}}, "notes_on_the_results": {"notes_with_values_in_HSE06_unless_they_name_another_method": ["At the other charge's structure S_C(0) has a lower electronic state than the one whose values are given: by 0.08 eV in DD-r²SCAN (net spin 0 μB) and 0.08 eV in r²SCAN (net spin 0 μB).", "In r²SCAN the level lies outside the gap, so one of the two charges would give up its carrier to a band."]}, "run_times": ["HSE06 relaxation and search for lower electronic states in our DFT code, 3 runs (216 atoms): 23 to 44 s each on one H100.", "HSE06 in our DFT code: both charges' relaxations, the points of both curves, and the searches for lower electronic states (216 atoms): 201 s on one H100.", "HSE06 relaxation of the perfect supercell, and band edges in the primitive cell, in our DFT code (216 atoms): 9 s on one H200.", "HSE06 electron–phonon couplings with the band edges in our DFT code (216 atoms): 117 s on one H100.", "DD-r²SCAN in our DFT code: both charges' relaxations, the points of both curves, and the searches for lower electronic states (216 atoms): 293 s on one H100.", "DD-r²SCAN relaxation of the perfect supercell, and band edges in the primitive cell, in our DFT code (216 atoms): 15 s on one H200.", "HISS in our DFT code: both charges' relaxations, the points of both curves, and the searches for lower electronic states (216 atoms): 243 s on one H100.", "HISS relaxation of the perfect supercell, and band edges in the primitive cell, in our DFT code (216 atoms): 27 s on one H200.", "r²SCAN in our DFT code: both charges' relaxations, the points of both curves, and the searches for lower electronic states (216 atoms): 1,413 s on 32 vCPUs (AMD EPYC 9755).", "r²SCAN relaxation of the perfect supercell, and band edges in the primitive cell, in our DFT code (216 atoms): 27 s on 32 vCPUs (Intel Xeon)."]}